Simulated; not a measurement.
{"formula": "HgInAsSe", "space_group": "R3m", "property": "lattice thermal conductivity", "of": {"temperature_K": 600}, "method": {"name": "the phonons' Boltzmann equation with three-phonon, four-phonon and isotope scattering but none by electrons, and wave-like tunnelling between branches, on forces from r²SCAN+rVV10", "program": "The DFT code, phono3py 4.13 and FourPhonon 1.3, with our own scripts for the force constants", "known_error": "In our tests near 300 K, some in PBEsol, crystals that were too anharmonic for this method or had imaginary modes came out at 0.3 to 4 times the measured value."}, "notes": ["The crystal is taken as perfectly ordered, and any mixing of its elements on one kind of site, as in a solid solution, would usually lower the conductivity, and greatly if their masses differ widely.", "The supercells' electrons are smeared by 0.2 eV, which weakens any anomaly that comes from the Fermi surface.", "Wavevectors q are in the reciprocal axes of the conventional cell.", "The values leave out spin–orbit coupling."], "caution": "Some of these results are doubtful; see the notes after them.", "values": {"conductivity_W_per_m_K": null}, "structure": {"cell": {"a": 4.311, "c": 21.274}, "sites": [["Hg", "3a", 0, 0, 0], ["In", "3a", 0, 0, 0.4926], ["As", "3a", 0, 0, 0.1207], ["Se", "3a", 0, 0, 0.6159]], "relaxed_in": "r²SCAN+rVV10", "starting_structure": "a calculated one, made by putting other elements into a structure from the Materials Project or the Crystallography Open Database and relaxing it with the learned potential PET-OMat"}, "ground_state": {"method": "r²SCAN+rVV10", "program": "dft", "energy_above_hull_meV_per_atom": 24, "magnetic_order": "none"}, "notes_on_the_results": {"notes": ["The conductivity isn't settled, since in displacements as large as thermal motion's at 600 K the cubic forces are 31.0% of the harmonic ones, and we trust force constants of the lattice at rest only up to 30%. The fitted force constants give no imaginary phonon.", "Its phonons' widths are on average 11.6% of their frequencies, where we trust this perturbation theory only up to 8%. Without four-phonon scattering, whose calculated rates are unsure once they are so high, the mean width would be 5.6%. The solution itself came to 0.61 W/(m K), as a mean over directions. That and the figures below may be far off, and count as no values. In our tests, crystals that were too anharmonic mostly came out at 0.4 to 0.9 times their measured conductivities, but CuI at 4 times. The force constants were fitted to the forces in 150 randomly displaced supercells, without the long-range forces of Born charges, which need a gap.", "By direction, the solution came to 0.69 W/(m K) in the plane of a and b, and 0.43 along c.", "In r²SCAN+rVV10 the crystal has no gap, or one of under 0.1 eV. Heat that electrons carry, which is most of a good metal's, is left out, and so is their scattering of phonons. In our test, InAs, InSb and black phosphorus, whose calculated gaps are under 0.1 eV, came within 13% of their measured conductivities. Cu, TiC and θ-TaN came within 15% of the lattice's part in published calculations that have that scattering, but W was 4 times as high. Al was about 2 to 3.5 times as high as published even without it. TiN, HfN, TaC and NbC, which were checked for their high values, were 4 to 9 times as high as published lattice parts.", "The heat capacity is 1.44 MJ/(m³ K). In displacements as large as classical thermal motion's, the cubic forces are 31% of the harmonic ones. The strongest bonds set that figure, which says little of a loosely held atom. Over all the modes, most of which carry little heat, the phonons' widths are on average 11.6% of their frequencies, and would be 5.6% without four-phonon scattering. Four-phonon collisions make 53% of the scattering of those that carry the heat.", "Half of the heat is carried by phonons below 46 cm⁻¹, and nine tenths below 110, in a spectrum that reaches 233 and whose widest gap runs from 165 to 183. Half is carried by free paths of over 3.8 nm, in modes that hold 3.5% of the heat capacity. Half is carried by phonons that are faster than 1.5 km/s, and half by those that live longer than 2.4 ps. These medians follow whichever modes still carry the heat, so more scattering can raise them.", "By frequency, in steps of 20 cm⁻¹ from zero, the shares of the heat are 23, 18, 32, 12, 5, 3 and 4%, with 5% above 140. By branch, counted from the lowest at each wavevector, the first 6 carry 9, 18, 13, 27, 21 and 6%, and the other 6 together 6%.", "These are the 8 modes with the largest shares of the heat on this mesh of 3,249 wavevectors, each with its number of equivalent wavevectors, its frequency, speed and lifetime, and their joint share: branch 2 at q = (1/19, 0, 0), ×6, 8 cm⁻¹, 1.7 km/s, 69 ps, 4.4%; branch 1 at q = (1/19, 0, 0), ×6, 8 cm⁻¹, 1.7 km/s, 60 ps, 3.9%; branch 3 at q = (1/19, 0, 0), ×6, 16 cm⁻¹, 2.9 km/s, 8.1 ps, 1.5%; branch 3 at q = (0, 0, 1/3), ×2, 19 cm⁻¹, 3.7 km/s, 10 ps, 1.3%; branch 2 at q = (1/19, 1/19, 0), ×6, 16 cm⁻¹, 1.6 km/s, 22 ps, 1.1%; branch 1 at q = (0, 0, 1/3), ×2, 8 cm⁻¹, 1.4 km/s, 55 ps, 1.1%; branch 2 at q = (0, 0, 1/3), ×2, 8 cm⁻¹, 1.4 km/s, 55 ps, 1.1%; branch 2 at q = (2/19, 0, 0), ×6, 15 cm⁻¹, 1.6 km/s, 23 ps, 1.1%. The modes nearest Γ also stand for the longer waves that the mesh misses, so their shares, and those of the lowest frequencies, depend on the mesh. The four-phonon rates are sampled at random, so the lifetime and share of a mode that is scattered mostly that way can be far off.", "It would be 133% higher without four-phonon scattering, the same with one isotope of each element, and 1% lower by relaxation times, which treat every collision as resisting the flow. The rise without four-phonon scattering is more than those collisions' share suggests, partly since it rests on modes with little other scattering, which are sampled coarsely. Tunnelling between modes gives 17% of it, or 0.10 W/(m K), which is left out of the shares of the heat above. Our own correction for the longest sound waves, which phono3py's mesh samples poorly, gives 6% of the conductivity. In grains of 100 nm, whose walls scatter every phonon, it is 0.55 W/(m K), or 90% as much. Of the heat in those grains, tunnelling aside, half is carried below 50 cm⁻¹ and nine tenths below 118, and the lowest three branches carry 35%. With the bulk crystal's tunnelling, the conductivity within such a grain is 0.63 W/(m K) along a, 0.63 along b and 0.38 along c. Tunnelling isn't calculated again for the mean values without four-phonon scattering, with one isotope of each element and in grains, but is held at 0.10 W/(m K).", "By the fitted force constants, the lowest optical mode at Γ is 24 cm⁻¹, moving the atoms mostly perpendicular to c, with 38% of its kinetic energy on Hg, 36% on In and 22% on As; and the lowest mode of the waves that double the cell, at q = (0, 1/2, 1), is 18 cm⁻¹, moving the atoms mostly perpendicular to c, with 86% of its kinetic energy on Hg and 14% on Se. Under 40 cm⁻¹ the fit can be off by tens of cm⁻¹, and can hide a weak instability.", "At 600 K its phonons are strongly damped. Heat then also shifts their frequencies, which is left out, and can change the value by a third or more.", "A separate calculation of its harmonic spectrum, by frozen waves, found no imaginary mode at its own wavevectors.", "The remaining notes are on the crystal's structure and ground state.", "The ground state's bands, in r²SCAN+rVV10, touch or overlap only slightly, and that functional can close a real gap."]}, "run_times": {"this_property": ["Drawing of randomly displaced supercells: 1 s on 4 vCPUs (AMD EPYC).", "r²SCAN+rVV10 single point, 131 runs: from 19 s (16 atoms, 3×3×3 k-mesh) to 5.8 min (32 atoms, 18 k-points) on 4 vCPUs, summing to 3.2 h.", "r²SCAN+rVV10 single point, 22 runs: from 7 s (16 atoms, 3×3×3 k-mesh) to 55 s (20 atoms, 48 k-points) on 16 vCPUs, summing to 9.1 min.", "r²SCAN+rVV10 single point (32 atoms, 60 k-points): 5 s on one H100 GPU.", "phono3py and FourPhonon, phonon Boltzmann transport with three-phonon scattering and randomly sampled four-phonon processes, after a fit of force constants to given forces (4 atoms, 3,249 three-phonon q-points): 2.0 min on 16 vCPUs (AMD EPYC).", "Together these used 16 vCPU-hours and 5 s of an H100."]}}